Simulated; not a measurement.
{"formula": "Au5Zn4Bi", "space_group": "P4/mmm", "property": "Bader charges", "method": {"name": "r²SCAN, with Bader's analysis of the density", "program": "our DFT code", "known_error": "In our tests on over 100 crystals, our DFT code's and VASP's mean charges of an element differed by 0.01 e in the median, and by about 0.3 e at most, in perchlorates, where our DFT code's match a calculation with all the electrons."}, "notes": ["Sites are numbered by element in the order of the structure's list, and are given only where an element's atoms differ by 0.05 e or more.", "A Bader charge is not an oxidation state: in a salt it's usually smaller, and in an alloy it also counts how the atoms share the space.", "Our own script averages the atoms' charges, and gives any maximum of the density on a bond between two like atoms of a non-metal or metalloid to those atoms.", "Electrons between the atoms, as in an electride, count as an atom's unless the density has a maximum there.", "The values leave out spin–orbit coupling."], "structure": {"cell": {"a": 3.213, "c": 16.815}, "sites": [["Au", "1a", 0, 0, 0], ["Au", "2g", 0, 0, 0.1809], ["Au", "2g", 0, 0, 0.3584], ["Zn", "2h", 0.5, 0.5, 0.0911], ["Zn", "2h", 0.5, 0.5, 0.2731], ["Bi", "1d", 0.5, 0.5, 0.5]], "relaxed_in": "r²SCAN", "starting_structure": "a calculated one from the Alexandria database"}, "values": {"mean_charges_e": {"Au": -0.58, "Zn": 0.64, "Bi": 0.36}, "charges_of_unlike_sites_e": {"Au1": -0.62, "Au2": -0.61, "Au3": -0.54}, "mean_basin_volumes_Å3": {"Au": 20.7, "Zn": 11.4, "Bi": 24.7}}, "ground_state": {"method": "r²SCAN", "program": "our DFT code", "energy_above_hull_meV_per_atom": 59, "magnetic_order": "none"}, "run_times": {"this_property": ["Our DFT code, r²SCAN single point with Bader charges (10 atoms, 484 k-points): 31 s on 4 vCPUs (AMD EPYC)."]}}